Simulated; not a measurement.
{"formula": "Sr8P5Br", "space_group": "I-4", "property": "electric field gradients and quadrupole couplings", "method": {"name": "r²SCAN+rVV10", "program": "dft", "known_error": "In our tests on 74 crystals, 83 quadrupole couplings of various elements lay typically 10% from the measured ones, and within 25% four times in five, though small ones can be far off."}, "notes": ["The gradients are for atoms at rest. Vzz is the tensor's principal value of largest size. A coupling is the size of eQVzz/h, for the isotope's tabulated quadrupole moment Q (Stone, IAEA, INDC(NDS)-0833, 2021). A site's number counts its element's sites in the structure's order.", "The remaining notes are on the crystal's structure and ground state.", "The gap in r²SCAN+rVV10 is typically 20 to 30% too narrow, by our tests."], "structure": {"cell": {"a": 9.292, "c": 9.235}, "sites": [["Sr", "8g", 0.0681, 0.3091, 0.9311], ["Sr", "8g", 0.0741, 0.1686, 0.3088], ["P", "2a", 0, 0, 0], ["P", "8g", 0.1335, 0.2473, 0.6207], ["Br", "2c", 0, 0.5, 0.25]], "relaxed_in": "r²SCAN+rVV10", "starting_structure": "a calculated one from the Alexandria database"}, "values": {"sites": {"Sr1": {"Vzz_1e21_V_per_m2": 4.4, "asymmetry": 0.22, "isotope": "87Sr", "quadrupole_coupling_size_MHz": 32.4, "highest_NQR_line_MHz": 5.39}, "Sr2": {"Vzz_1e21_V_per_m2": 7.09, "asymmetry": 0.61, "isotope": "87Sr", "quadrupole_coupling_size_MHz": 52.3, "highest_NQR_line_MHz": 8.44}, "P1": {"Vzz_1e21_V_per_m2": 2.59, "asymmetry": 0.0}, "P2": {"Vzz_1e21_V_per_m2": 2.3, "asymmetry": 0.7}, "Br": {"Vzz_1e21_V_per_m2": 1.4, "asymmetry": 0.0, "Vzz_axis": "along c", "isotope": "79Br", "quadrupole_coupling_size_MHz": 10.5, "highest_NQR_line_MHz": 5.23}}}, "ground_state": {"method": "r²SCAN+rVV10", "program": "dft", "energy_above_hull_meV_per_atom": 0, "magnetic_order": "none"}, "notes_on_the_results": {"notes": ["By Löwdin's projections, Br's p orbital along the axis of Vzz holds 1.77 electrons, and the two across it 1.77 each on average. These counts move charge from anions to cations, so they compare only between sites with like neighbours, and to about 0.03 electron. In our tests an imbalance of under 0.2 electron followed the gradient poorly."]}, "run_times": {"this_property": ["r²SCAN+rVV10 single point with electric field gradients (14 atoms, 96 k-points): 37 s on 4 vCPUs (Intel Xeon).", "r²SCAN+rVV10 single point (14 atoms, 96 k-points): 39 s on 4 vCPUs (Intel Xeon).", "Together these used 5.1 vCPU-minutes."]}}